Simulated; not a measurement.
{"title": "Next cycle's ligand exchange, on α-cristobalite SiO₂(101) with 4.9 single silanols per nm²: first GeCl₄ binds at O–H and loses Cl as HCl; then H₂O replaces the grafted group's Cl with OH, releasing HCl (three times); and in this step SiH₃(NiPr₂) binds at the grafted group's O–H and loses NiPr₂ as HNiPr₂", "sort": "next cycle's ligand exchange", "process": "Steps of this sort occur in a precursor's half-cycle of atomic layer deposition. These molecules and this surface are one of many combinations that were calculated for comparison, and need not be a working process.", "equation": "Ge–O–H* + SiH₃(NiPr₂) → Ge–O–SiH₃* + HNiPr₂", "notation": "A star marks what is bound to the surface. The atoms before a grafted atom count the surface's hydrogens that its ligands have taken, and it may be bonded to more. NiPr₂ is diisopropylamido.", "surface": "α-cristobalite SiO₂(101) with 4.9 single silanols per nm², carrying the product of O–H* + GeCl₄ → O–GeCl₃* + HCl, and then of O–GeCl₃* + H₂O → O–GeCl₂(OH)* + HCl, and then of O–GeCl₂(OH)* + H₂O → O–GeCl(OH)₂* + HCl, and then of O–GeCl(OH)₂* + H₂O → O–Ge(OH)₃* + HCl. Its Ge atom is bonded to one O of the face's own", "molecules": ["GeCl₄, germanium tetrachloride", "H₂O, water", "SiH₃(NiPr₂), (diisopropylamino)silane (DIPAS)", "HNiPr₂, diisopropylamine"], "series": [{"series": "on α-cristobalite SiO₂(101) with 4.9 single silanols per nm², at a grafted M–OH: SiH₃(NiPr₂) binds at O–H and loses NiPr₂ as HNiPr₂", "what_changes": "the hydroxide or amide that is grafted beneath", "here": "Ge(OH)₃"}], "method": {"slab": "The slab was cut from the bulk crystal, with two sheets of tetrahedra. Its lowest layers are held at the bulk's places, and their cut bonds are capped with H. Its top was annealed with the learned potential PET-MAD-S 1.6, and r²SCAN+rVV10 then chose among several forms. The cell has r²SCAN+rVV10's own lattice constants. For this record DFT relaxed all but the 40 held atoms of the slab's 118 (GeSi₃₂H₁₈O₆₇), in a periodic cell of 12.86 by 12.86 Å at 99° (1.63 nm²) that is 27.5 Å high. Any DFT that went into making the slab beforehand, as for its lattice constants, was done in our DFT code, another plane-wave PAW code.", "dft": "Plane-wave PAW DFT in VASP 6.6.1, with a cutoff of 500 eV, the Γ point alone, Gaussian smearing of 0.01 eV and a dipole correction. Each gas is one molecule in a box, at the same cutoff. The PAW datasets are VASP's C_GW_new, Ge_d, H_GW, N_GW_new, O_GW_new and Si, whose projectors are applied in real space on slabs. Structures were converged on r²SCAN+rVV10's own forces, to 0.03 eV/Å unless a doubt says otherwise, by our optimiser, in which a learned potential only chooses the next point. Each energy is then a single point from a fresh start, with its total moment held at a whole number. Where a closed shell on a slab had orbitals that polarise easily, or a narrow gap, a start with opposed moments was tried too, and a triplet if that won, if the gap was narrow or, in r²SCAN+rVV10, if one atom had filled and empty levels close together. A molecule with a small gap was tried at other total moments. Other methods began from r²SCAN+rVV10's moments, and on a slab kept an open shell's total. The lowest state is given, and that search can miss a lower one. The values in HSE06-D3(BJ), rev-vdW-DF2 and RPBE are such single points on r²SCAN+rVV10's structures, and not those methods' own minima or saddles. RPBE has no dispersion term, so can put a state that dispersion binds, as it does a large adsorbed molecule, far too high. Short launches in RPBE start each run, seed its spins, and print the charges of r²SCAN+rVV10's orbitals, which they then hold still. Their energies and forces, of which VASP can warn, aren't used.", "search": "Paths were searched with the potential PET-MAD (PET-MAD-S 1.6, learned from r²SCAN without spin), with D3(BJ) added. From 6 choices of reacting atoms it relaxed 260 poses with the bonds half made, tried to climb from 33 of them to saddles, and drove the bonds from 20 other starts, and found 24 paths, repeats included. The choices were of these sorts: at an OH bonded to one Ge, with that group's own hydrogen; at an OH bonded to one Ge, whose proton is passed on by an OH bonded to one Si; at an OH bonded to one Ge, whose proton is passed on by an OH bonded to one Ge. A second learned potential made 177 further searches for saddles and relaxed 200 poses of the adsorbed gas. 7 of the lowest paths were then tried in DFT. The record gives one that runs downhill from the gas if there is one, and otherwise the lowest, preferring those without side reactions. Each saddle has a negative curvature in DFT, and was followed down on both sides. A lower path, or another reaction altogether, may exist. Any barrier between the gas and the path's start wasn't searched for in DFT.", "clusters": "A value “on a cluster” is the slab's in HSE06-D3(BJ), plus the named method's less HSE06-D3(BJ)'s on C6H25GeNO2Si2, which is cut from each structure around the reacting atoms, with H on its 6 cut bonds. A gas is its own cluster. Those runs are PySCF's, all-electron and scalar-relativistic (X2C), with density fitting and no counterpoise correction. The functionals are in x2c-TZVPPall with added diffuse functions, and the VV10 and rVV10 terms are evaluated on densities that were converged without them. Whatever the cluster leaves out, such as most of a molecule's binding by dispersion, stays the hybrid's. As a test of the cut, the change from r²SCAN+rVV10 to HSE06-D3(BJ) in the reaction energy differs by 0.07 eV between cluster and slab, or 15% of that value. In six other cases, ωB97M-V's values on a cluster lay a mean 0.07 eV (6%) from its values on the whole slab in our DFT code, mostly binding more, and 0.19 eV (25%) for one adsorption.", "zero_point_terms": "They are harmonic, from the vibrations of 15 atoms at and around the reacting bonds, with all the others held. Each is for r²SCAN+rVV10's own states, and needn't suit a method whose value is between others. None is given for a value whose free molecule isn't wholly among those atoms. DFT's are from central differences of 0.03 Å, which soften the turning of an X–H, so that a free H₂'s or HF's reads up to about 200i cm⁻¹. "}, "known_errors": ["This sort of step missed our check against measurements. Against 4 measured apparent activation energies, of silanes with silica's OH and of water with Al–CH₃, with zero-point terms added, r²SCAN+rVV10 was off by 0.27 eV on average (31% of their mean size), and too low in 2. On the same structures the error was 0.26 eV (30%) in HSE06-D3(BJ), 0.28 eV (33%) in rev-vdW-DF2, 0.48 eV (56%) in RPBE. Of 5 differences over 0.3 eV between those cases, r²SCAN+rVV10 had the right sign in 3, and was off by 0.45 eV (55%) on average. One reference was measured in supercritical CO₂, and one is our slope through two measured rates. No barrier of a metal precursor, or on a nitride, was checked. As a rough test of energies, one molecule's ligand exchanges in r²SCAN+rVV10 released this share of a whole cycle's measured heat, which includes the film's condensation: 72% for Al₂O₃. These checks, and any counts of repeated searches, are from calculations in our DFT code, another code. On our DFT code's structures for 81 cases, VASP's barriers and energies differed from that code's by a mean 0.016 eV in r²SCAN+rVV10 (1.4% of their mean size), by 0.009 eV or less in HSE06-D3(BJ) and RPBE (under 1%), and by 0.031 eV in rev-vdW-DF2 (3%). In the 38 quickest of 64 cases that were repeated whole, r²SCAN+rVV10's values differed by a median 0.013 eV (1%). But three of those searches ended with another path or site, and had values up to fourfold, or 1.5 eV, apart.", "In 97 random steps of this kind, searched with one potential, a second search with twice the tries found a path more than 0.1 eV lower, or one with no barrier, in 16, where barriers averaged 0.9 eV. Three slower ones hadn't ended, and neither search can find a mechanism that wasn't among its routes.", "In our DFT code, a finer k-mesh moved barriers and reaction energies by under 0.01 eV on average (under 1%), and by 0.17 eV at most.", "Energies are electronic ones, extrapolated to no smearing, with no zero-point, thermal or entropy terms and no spin–orbit coupling. They hold for this slab and coverage, and the slab's size wasn't varied for this case."], "doubts": ["Some of these results are doubtful; see the notes after them."], "reacting_bonds": {"site_and_mechanism": "at an OH bonded to one Ge, whose proton is passed on by an OH bonded to one Si", "bonds_to_form": ["H102–N126", "Si119–O113", "H114–O105"], "bonds_to_break": ["O105–H102", "O113–H114"], "bonds_free_to_break_or_stay": ["Si119–N126"]}, "outcome": "One saddle was found on the path. The path's largest rise is from the path's end to the products apart.", "values": [{"quantity": "barrier, for a later part of the step", "definition": "The energy of the saddle less that of the path's start. In HSE06-D3(BJ), RPBE and ωB97M-V on a cluster, another of the path's saddles or minima gives a larger value, which is the one given.", "eV": {"r²SCAN+rVV10": 0.24, "HSE06-D3(BJ)": 0.29, "rev-vdW-DF2": 0.26, "RPBE": 0.27, "ωB97M-V on a cluster": 0.3}, "agreement": "The slab's 3 methods with dispersion span 0.05 eV, or 21% of r²SCAN+rVV10's value.", "zero_point_term_to_add_eV": {"r²SCAN+rVV10": 0.07}}, {"quantity": "saddle's energy from the gas, for a later part of the step", "definition": "The energy of the saddle less that of the reactants apart. It's negative where the saddle lies below the gas's level.", "eV": {"r²SCAN+rVV10": -0.7, "HSE06-D3(BJ)": -0.64, "rev-vdW-DF2": -0.66, "RPBE": 0.59, "ωB97M-V on a cluster": -0.64}, "agreement": "The slab's 3 methods with dispersion agree on the sign, and span 0.06 eV, or 9% of r²SCAN+rVV10's value. RPBE, without dispersion, has the opposite sign to r²SCAN+rVV10."}, {"quantity": "reverse barrier, for a part of the step", "definition": "The energy of the saddle less that of the path's end.", "eV": {"r²SCAN+rVV10": 0.45, "HSE06-D3(BJ)": 0.54, "rev-vdW-DF2": 0.4, "RPBE": 0.87, "ωB97M-V on a cluster": 0.58}, "agreement": "The slab's 3 methods with dispersion span 0.14 eV, or 31% of r²SCAN+rVV10's value.", "zero_point_term_to_add_eV": {"r²SCAN+rVV10": 0.04}}, {"quantity": "largest rise", "definition": "Each method's own largest rise from one state to a later one, between the reactants and the products, among the states that it calculated. In r²SCAN+rVV10 it's from the path's end to the products apart.", "eV": {"r²SCAN+rVV10": 0.67, "HSE06-D3(BJ)": 0.67, "rev-vdW-DF2": 0.62, "RPBE": 0.59, "ωB97M-V on a cluster": 0.68}, "agreement": "The slab's 3 methods with dispersion span 0.05 eV, or 7% of r²SCAN+rVV10's value."}, {"quantity": "adsorption energy", "definition": "The energy of the adsorbed complex less that of the reactants apart. It's negative where the gas binds, before it reacts. Only places near the reacting sites were searched.", "eV": {"r²SCAN+rVV10": -0.93, "HSE06-D3(BJ)": -0.92, "rev-vdW-DF2": -0.92, "RPBE": 0.31, "ωB97M-V on a cluster": -0.94}, "agreement": "The slab's 3 methods with dispersion agree on the sign, and span 0.01 eV, or 1% of r²SCAN+rVV10's value. RPBE, without dispersion, has the opposite sign to r²SCAN+rVV10."}, {"quantity": "reaction energy", "definition": "The energy of the products apart less that of the reactants apart. It's negative where the step releases energy. The surface after was relaxed from this path's end, and may not be in its lowest form.", "eV": {"r²SCAN+rVV10": -0.48, "HSE06-D3(BJ)": -0.5, "rev-vdW-DF2": -0.44, "RPBE": -0.63, "ωB97M-V on a cluster": -0.53}, "agreement": "The slab's 3 methods with dispersion agree on the sign, and span 0.06 eV, or 12% of r²SCAN+rVV10's value. RPBE, without dispersion, has the same sign as r²SCAN+rVV10."}, {"quantity": "reaction energy to the lowest product found", "definition": "The same equation's energy, to the lowest product of a separate search over sites and conformers, which a learned potential proposed and DFT relaxed. No path to that product was calculated. This case's series take this value. Its route or site, before it relaxed: at an OH bonded to one Ge, whose proton is passed on by an OH bonded to one Ge. In it O113 is bonded to H118 and Ge112; O117 is bonded to Si119 and Ge112; H118 is bonded to O113; Si119 is bonded to H121, H120, H122 and O117.", "eV": {"r²SCAN+rVV10": -0.74, "HSE06-D3(BJ)": -0.73, "rev-vdW-DF2": -0.7, "RPBE": -0.63}, "agreement": "The slab's 3 methods with dispersion agree on the sign, and span 0.04 eV, or 5% of r²SCAN+rVV10's value. RPBE, without dispersion, has the same sign as r²SCAN+rVV10."}, {"quantity": "reaction energy before anything leaves", "definition": "The energy of the path's end less that of the reactants apart.", "eV": {"r²SCAN+rVV10": -1.15, "HSE06-D3(BJ)": -1.18, "rev-vdW-DF2": -1.06, "RPBE": -0.29, "ωB97M-V on a cluster": -1.21}, "agreement": "The slab's 3 methods with dispersion agree on the sign, and span 0.12 eV, or 10% of r²SCAN+rVV10's value. RPBE, without dispersion, has the same sign as r²SCAN+rVV10."}, {"quantity": "desorption energy of what leaves", "definition": "The energy of the products apart less that of the path's end. It includes the surface's relaxation afterwards, and no barrier to it was searched for.", "eV": {"r²SCAN+rVV10": 0.67, "HSE06-D3(BJ)": 0.67, "rev-vdW-DF2": 0.62, "RPBE": -0.34, "ωB97M-V on a cluster": 0.68}, "agreement": "The slab's 3 methods with dispersion agree on the sign, and span 0.05 eV, or 7% of r²SCAN+rVV10's value. RPBE, without dispersion, has the opposite sign to r²SCAN+rVV10."}], "notes": ["No rate is given, since the barrier or the vibrations that were calculated don't support one.", "HSE06-D3(BJ)'s exact exchange is on VASP's coarser grid (PRECFOCK = Fast). "], "states": {"about": "All of these are r²SCAN+rVV10's, unless a key names another method. An atom's number is its place in the cell, and a bonded neighbour is any atom within about 1.3 times the sum of the covalent radii, which at a saddle can be a mere contact. Energies count from the surface before the step, with any arriving gas far away. An imaginary wavenumber is from DFT's curvature along a direction that the optimiser's model gave, so its size is roughly a lower limit. Stiff vibrations are the harmonic ones above 1300 cm⁻¹, of the atoms around the reacting bonds alone. A slab's gap and edges are those of the whole thin slab at its k-points, surface states and underside included, so they aren't the material's own. Where a molecule has no bound empty level, its LUMO is a state of its box. The dipole is the whole cell's, and is positive where its positive end is on top. Bader's charges are from VASP's smooth valence density, in basins that critic2 found, and in tests lay up to 0.23 e from those of our DFT code (about 6% of Si's, and 10% of H's). ", "in_order": [{"state": "the surface before the step", "is": "a minimum", "lengths_Å": {"H114–O105": 1.91, "O105–H102": 0.97, "O113–H114": 0.98}, "stiff_vibrations_per_cm": [3507, 3758], "bonded_neighbours_Å": {"H102": "O105 0.97", "O105": "H102 0.97, Si81 1.63", "O113": "H114 0.98, Ge112 1.77", "H114": "O113 0.98"}, "bader_charges_e": {"H102": 0.7, "O105": -1.49, "O113": -1.32, "H114": 0.7}, "gap_eV": {"r²SCAN+rVV10": 6.47, "HSE06-D3(BJ)": 7.57}, "band_edges_from_the_vacuum_eV": {"r²SCAN+rVV10": {"highest_filled": -8.07, "lowest_empty": -1.61}, "HSE06-D3(BJ)": {"highest_filled": -9.0, "lowest_empty": -1.44}}, "dipole_e_Å": 0.05}, {"state": "the arriving gas", "is": "a molecule of SiC₆H₁₇N", "lengths_Å": {"Si119–N126": 1.72}, "stiff_vibrations_per_cm": [1367, 1401, 2144, 2209, 2221, 2992, 3025], "bonded_neighbours_Å": {"Si119": "H121 1.48, H122 1.48, H120 1.49, N126 1.72", "N126": "C124 1.47, C127 1.47, Si119 1.72"}, "bader_charges_e": {"Si119": 2.74, "N126": -1.56}, "homo_lumo_gap_eV": {"r²SCAN+rVV10": 4.94, "HSE06-D3(BJ)": 5.33}}, {"state": "the adsorbed complex", "is": "a minimum off the path, the lowest that was found with the gas whole, which may lie at another site", "energy_eV": -0.93, "lengths_Å": {"Si119–N126": 1.78, "N126–H109": 1.56, "Si119–H109": 2.66}, "bonded_neighbours_Å": {"H109": "O106 1.06", "Si119": "H120 1.48, H122 1.48, H121 1.48, N126 1.78", "N126": "C124 1.50, C127 1.51, Si119 1.78"}, "bader_charges_e": {"H109": 0.64, "Si119": 2.69, "N126": -1.46, "sum over the atoms from the gas": 0.13}, "gap_eV": {"r²SCAN+rVV10": 4.87, "HSE06-D3(BJ)": 5.74}, "dipole_e_Å": 0.18}, {"state": "the path's start", "is": "a minimum", "energy_eV": -0.94, "lengths_Å": {"H102–N126": 1.12, "Si119–O113": 3.35, "H114–O105": 1.61, "O105–H102": 1.47, "O113–H114": 1.02, "Si119–N126": 1.83}, "bonded_neighbours_Å": {"H102": "N126 1.12", "O105": "Si81 1.59", "O113": "H114 1.02, Ge112 1.76", "H114": "O113 1.02", "Si119": "H122 1.47, H121 1.47, H120 1.48, N126 1.83", "N126": "H102 1.12, C124 1.52, C127 1.53, Si119 1.83"}, "bader_charges_e": {"H102": 0.57, "O105": -1.52, "O113": -1.31, "H114": 0.68, "Si119": 2.67, "N126": -1.43, "sum over the atoms from the gas": 0.28}, "gap_eV": {"r²SCAN+rVV10": 5.71, "HSE06-D3(BJ)": 6.63}, "dipole_e_Å": 0.61}, {"state": "the saddle", "is": "a saddle", "energy_eV": -0.7, "lengths_Å": {"H102–N126": 1.03, "Si119–O113": 2.3, "H114–O105": 1.02, "O105–H102": 1.87, "O113–H114": 1.59, "Si119–N126": 1.89}, "angles_deg": {"O105–H102–N126": 167, "Si119–N126–H102": 108, "H114–O113–Si119": 106, "N126–Si119–O113": 82, "H102–O105–H114": 71, "O113–H114–O105": 165}, "bonded_neighbours_Å": {"H102": "N126 1.03", "O105": "H114 1.02, Si81 1.62", "O113": "Ge112 1.74", "H114": "O105 1.02", "Si119": "H121 1.47, H122 1.47, H120 1.50, N126 1.89", "N126": "H102 1.03, C127 1.53, C124 1.53, Si119 1.89"}, "bader_charges_e": {"H102": 0.51, "O105": -1.51, "O113": -1.31, "H114": 0.68, "Si119": 2.7, "N126": -1.35}, "gap_eV": {"r²SCAN+rVV10": 5.61, "HSE06-D3(BJ)": 6.42}, "dipole_e_Å": 0.34}, {"state": "the path's end", "is": "a minimum", "energy_eV": -1.15, "lengths_Å": {"H102–N126": 1.02, "Si119–O113": 1.67, "H114–O105": 0.97, "O105–H102": 2.34, "O113–H114": 2.13, "Si119–N126": 3.59}, "bonded_neighbours_Å": {"H102": "N126 1.02", "O105": "H114 0.97, Si81 1.62", "O113": "Si119 1.67, Ge112 1.77", "H114": "O105 0.97", "Si119": "H120 1.48, H122 1.48, H121 1.48, O113 1.67", "N126": "H102 1.02, C124 1.47, C127 1.47"}, "bader_charges_e": {"H102": 0.41, "O105": -1.48, "O113": -1.46, "H114": 0.67, "Si119": 2.76, "N126": -1.15}, "gap_eV": {"r²SCAN+rVV10": 3.56, "HSE06-D3(BJ)": 4.52}, "dipole_e_Å": -0.02}, {"state": "the surface after the step", "is": "a minimum", "lengths_Å": {"Si119–O113": 1.65, "H114–O105": 0.97, "O113–H114": 2.11}, "stiff_vibrations_per_cm": [2175, 2237, 2260, 3670], "bonded_neighbours_Å": {"O105": "H114 0.97, Si81 1.62", "O113": "Si119 1.65, Ge112 1.77", "H114": "O105 0.97", "Si119": "H120 1.48, H121 1.48, H122 1.49, O113 1.65"}, "bader_charges_e": {"O105": -1.49, "O113": -1.47, "H114": 0.68, "Si119": 2.76}, "gap_eV": {"r²SCAN+rVV10": 6.02, "HSE06-D3(BJ)": 7.19}, "band_edges_from_the_vacuum_eV": {"r²SCAN+rVV10": {"highest_filled": -7.9, "lowest_empty": -1.88}, "HSE06-D3(BJ)": {"highest_filled": -8.83, "lowest_empty": -1.65}}, "dipole_e_Å": 0.12}, {"state": "the leaving gas", "is": "a molecule of C₆H₁₅N", "lengths_Å": {"H102–N126": 1.02}, "stiff_vibrations_per_cm": [1303, 1333, 1340, 1485, 2898, 3011, 3445], "bonded_neighbours_Å": {"H102": "N126 1.02", "N126": "H102 1.02, C124 1.46, C127 1.46"}, "bader_charges_e": {"H102": 0.39, "N126": -1.15}, "homo_lumo_gap_eV": {"r²SCAN+rVV10": 5.01, "HSE06-D3(BJ)": 5.44}}]}, "structures": {"about": "Positions in Å of the reacting groups and the atoms that hold them, with the vacuum along +z. The slab is periodic in its plane, so two bonded atoms may be printed a cell apart. The minima and saddles are r²SCAN+rVV10's.", "the path's start": "Si81 5.13 12.27 12.85; H102 5.57 12.25 15.42; O105 4.80 11.70 14.30; Ge112 1.17 11.86 15.34; O113 2.65 12.81 15.29; H114 3.43 12.32 14.86; Si119 4.94 12.41 17.71; H120 5.78 12.14 18.90; H121 4.08 11.27 17.38; H122 4.15 13.64 17.91; C123 7.14 14.77 17.19; C124 6.45 14.10 16.01; C125 5.24 14.89 15.54; N126 6.10 12.65 16.32; C127 7.32 11.75 16.50; C128 6.86 10.30 16.57; C129 8.33 11.92 15.37; H130 6.48 14.83 18.06; H131 8.06 14.25 17.49; H132 7.41 15.79 16.91; H133 7.14 14.05 15.17; H134 4.50 15.03 16.33; H135 4.75 14.41 14.69; H136 5.58 15.87 15.21; H137 7.78 12.03 17.45; H138 6.32 10.02 15.66; H139 6.22 10.10 17.43; H140 7.74 9.65 16.65; H141 8.81 12.90 15.37; H142 9.12 11.17 15.51; H143 7.87 11.75 14.40", "the saddle": "Si81 5.11 12.32 12.78; H102 5.11 12.95 15.60; O105 4.75 11.71 14.24; Ge112 1.27 11.93 15.39; O113 2.75 12.83 15.44; H114 3.86 12.05 14.63; Si119 3.66 13.28 17.50; H120 4.36 13.57 18.80; H121 3.18 11.91 17.70; H122 2.73 14.41 17.39; C123 5.82 15.77 17.32; C124 5.56 14.90 16.10; C125 4.48 15.48 15.21; N126 5.24 13.45 16.49; C127 6.43 12.74 17.13; C128 6.08 11.27 17.32; C129 7.69 12.89 16.30; H130 4.92 15.88 17.93; H131 6.62 15.38 17.95; H132 6.11 16.76 16.97; H133 6.48 14.83 15.50; H134 3.54 15.61 15.73; H135 4.32 14.86 14.32; H136 4.82 16.46 14.87; H137 6.56 13.21 18.11; H138 5.86 10.80 16.36; H139 5.24 11.12 17.99; H140 6.95 10.75 17.75; H141 8.10 13.90 16.29; H142 8.46 12.23 16.71; H143 7.52 12.58 15.26", "the path's end": "Si81 5.05 12.22 12.76; H102 5.83 13.15 15.36; O105 4.80 11.43 14.16; Ge112 0.91 11.65 15.36; O113 2.46 12.11 16.06; H114 4.10 11.73 14.76; Si119 2.80 12.30 17.68; H120 3.99 11.49 18.03; H121 1.63 11.82 18.45; H122 3.02 13.73 17.99; C123 5.79 15.69 17.51; C124 5.76 15.01 16.16; C125 4.46 15.32 15.43; N126 5.87 13.55 16.30; C127 7.12 13.05 16.90; C128 7.13 11.53 16.77; C129 8.39 13.63 16.28; H130 5.00 15.29 18.16; H131 6.75 15.55 18.02; H132 5.63 16.76 17.40; H133 6.58 15.42 15.55; H134 3.62 14.98 16.04; H135 4.43 14.82 14.45; H136 4.36 16.40 15.25; H137 7.09 13.31 17.97; H138 7.18 11.24 15.71; H139 6.22 11.10 17.20; H140 7.99 11.10 17.28; H141 8.47 14.71 16.42; H142 9.28 13.17 16.72; H143 8.40 13.43 15.20"}, "notes_on_the_results": {"doubts": ["At the path's start H102–O105 parted already. No saddle was located for that, and one may lie higher."]}, "run_times": ["search for the lowest product with the learned potential PET-MAD and D3(BJ), 5 runs (117 to 143 atoms): 473 to 731 s each on 16 vCPUs (AMD EPYC, Intel Xeon).", "first guesses at the step's saddles with the learned potential PET-MAD and D3(BJ), 5 runs (117 to 143 atoms): 321 to 588 s each on 16 vCPUs (AMD EPYC, Intel Xeon).", "relaxations with a learned potential, and not DFT, 6 runs (115 to 143 atoms): 29 to 75 s each on one shared H100.", "checks of the proposed structures with the learned potential PET-MAD and D3(BJ), 6 runs (117 to 143 atoms): 31 to 453 s each on 8 vCPUs (AMD EPYC, Intel Xeon).", "search for the step's paths with the learned potential PET-MAD and D3(BJ) (143 atoms): 6,696 s on 16 vCPUs (AMD EPYC).", "searches for saddles and their ends with a learned potential, and not DFT, 3 runs (143 atoms): 35 to 333 s each on one shared H100.", "single points of a molecule or a capped cluster in HSE06-D3(BJ), ωB97M-V, r²SCAN+rVV10, in a triple-zeta basis, in PySCF, 4 runs (12 to 25 atoms): 53 to 193 s each on 8 vCPUs (AMD EPYC).", "single points of a molecule or a capped cluster in HSE06-D3(BJ), ωB97M-V, r²SCAN+rVV10, in a triple-zeta basis, in PySCF, 4 runs (37 atoms): 263 to 433 s each on 16 vCPUs (AMD EPYC)."]}